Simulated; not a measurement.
{"step": "SiCl3N(CH3)2* → SiCl2N(CH3)2* + Cl*", "face": "C49-TiSi₂(021)", "about": "Part of a network of reactions for the thermal atomic layer deposition of TiSi2 on itself. The slab was cut from the crystal at rev-vdW-DF2's lattice (a = 3.537, b = 13.585, c = 3.572 Å), and is 8.6 Å thick, with its lowest 56% of atoms held and Si outermost. In rev-vdW-DF2 it had the lowest surface energy, by only 0.1%, of 34 endings of 9 low-index faces that aren't polar, each in its smallest cell, at chemical potentials midway between those of the film's equilibria with its two neighbouring solids. In rev-vdW-DF2's tests of this slab with Cl, CO and an adatom, a finer k-mesh than the energies' moved an energy of adsorption by up to 0.010 eV (0.7%), a wider cell (where the site was the same) by 0.01 eV (0.8%), and more held layers by 0.04 eV (3.3%), where the percentages are of those energies' mean size. By rev-vdW-DF2's static energies this ending would take up more Si even at the film's Si-poor limit, so a lone fragment here binds to a face that would probably be partly covered. The solid TiSi2 of a cycle's reactions is the usual form, against which this one's static energy is -0.015 eV an atom in rev-vdW-DF2. The film is taken to be this form of the crystal, though it may grow in another, or be amorphous.", "method": "Plane-wave PAW DFT in our DFT code. rev-vdW-DF2 made the structures and vibrations, from starts that learned potentials proposed, and r²SCAN+rVV10, optB88-vdW and RPBE are single points on those structures. optB88-vdW is close kin to rev-vdW-DF2, so their agreement shows little, and RPBE has no dispersion, so it binds large fragments too weakly. A star marks what is adsorbed. Each fragment is alone in its cell on a clean face, where a film that grows is crowded and rough. Energies are electronic, with no zero-point energy unless they say so. The slab is Ti30Si60, with its lowest 50 atoms held, in a cell of 1.36 nm² by 27.5 Å, with a dipole correction. Its k-mesh is 2×2 shifted for structures and 3×3 for energies, which are extrapolated from a Gaussian smearing of 0.2 eV. Each energy had a search for lower electronic states. rev-vdW-DF2's also tested for a magnet, and the other methods have spin only where it found one. Wavenumbers are with the slab held still, so by the reduced mass the stretch of a bond to one of its atoms is too low, by up to about half where that atom is much the lighter. Reactants and products are each at their lowest found, and apart, from runs that aren't among those timed here. For a metal complex that any cycle doses, a whole silane, H2, O2, O3 and N2O, that is only among the forms in which it lands from the gas. Free molecules and solids were relaxed in rev-vdW-DF2 too, in cells and meshes of their own, and each method has one cutoff for them and the slab. Atoms count as bonded within 1.22 times the sum of their covalent radii plus 0.1 Å, and hollows of different stacking aren't told apart.", "search": "The learned potential PET-MAD began 18 scans and 40 guesses with the bonds half made, and refined the lowest, which it also tried at 24 other places. Another learned potential climbed from 32 copies of the lowest tops. DFT tried 3 of the lowest paths, and a lower one may exist. Moves between sites and conformers are taken to be faster than the step. One calculator jumped between all these structures, which is the likely cause of any warning on its trajectory's energy.", "known_errors": ["Against 15 barriers of small molecules on Ru, Rh, Ir and NiAl, derived from measurements (three are those of functionals that match molecular beams, one of them RPBE), the mean absolute error was 0.41 eV (46% of the mean size) in rev-vdW-DF2, 0.50 (55%) in r²SCAN+rVV10, 0.35 (39%) in optB88-vdW and 0.16 (18%) in RPBE. On average rev-vdW-DF2 put the 7 from the gas 0.56 eV (77%) too low, the 5 splittings on the surface 0.29 eV (31%) too low and the 3 recombinations 0.28 eV (22%) too high. In rev-vdW-DF2, 29 differences between them of over 0.2 eV (0.87 on average) were 58% off, and 86% had the right sign. So rev-vdW-DF2 missed our pass mark (0.2 eV and 25%, with differences under 50% off and 85% right in sign). RPBE met it. Trends between faces are barely tested. No measured case had a halogen, a precursor or a large ligand, or was on Mo or a silicide.", "A random 162 steps were searched again on PET-MAD alone, about three times as hard and from another seed. In rev-vdW-DF2 its top was over 0.1 eV lower (about 14% of a typical barrier) in 24, and that much higher in 11. Only 10 of the lower ones were converged saddles that lead to the products, and those were at most 0.5 eV lower.", "As a test of the program alone, VASP made r²SCAN+rVV10 single points on the same structures for 1099 steps of smaller fragments without spin. Its barriers differed from our DFT code's by a mean 0.004 eV (0.6% of their mean size), and by at most 0.03."], "outcome": "The top is a saddle that was converged on DFT's forces, with a negative curvature along its mode. DFT relaxations from its two sides gave the structures before and after it. Those could stop at 0.05 eV/Å, so either may be a shelf and no true minimum.", "top_above_the_reactants_eV": {"rev-vdW-DF2": 0.67, "r²SCAN+rVV10": 0.85, "optB88-vdW": 0.77, "RPBE": 1.1, "range": "0.43 eV, 51% of their mean size (0.18 eV without RPBE)"}, "top_above_the_free_molecule_eV": {"rev-vdW-DF2": -0.01, "r²SCAN+rVV10": 0.15, "optB88-vdW": -0.04, "RPBE": 1.42, "range": "1.46 eV, 360% of their mean size (0.19 eV without RPBE)", "signs": "differ"}, "reaction_energy_eV": {"rev-vdW-DF2": -1.07, "r²SCAN+rVV10": -1.03, "optB88-vdW": -0.9, "RPBE": -0.51, "range": "0.56 eV, 64% of their mean size (0.17 eV without RPBE)", "signs": "agree"}, "rates": {"about": "By transition-state theory, at kT/h over the highest in free energy of the top and the two sides, with no tunnelling, diffusion or count of equivalent paths. Where two fragments meet, a constant is per site, and is to be multiplied by both coverages. The adsorbate's atoms vibrate harmonically on a rigid slab, with imaginary modes and those under 50 cm⁻¹ raised to that, which understates the entropy of what is loosely bound.", "°C": [200, 300, 400], "forward": {"rev-vdW-DF2_zero_point_change_to_the_top_eV": -0.01, "rev-vdW-DF2_prefactor_over_the_top_at_300_°C_per_s": "3.5e+11", "log10_rate_constant_per_s": {"rev-vdW-DF2": [4.5, 5.7, 6.6], "r²SCAN+rVV10": [2.6, 4.2, 5.3], "optB88-vdW": [3.5, 4.9, 5.9], "RPBE": [-0.1, 1.9, 3.4], "range": [4.6, 3.8, 3.2], "range_without_RPBE": [1.9, 1.5, 1.3]}}, "backward": {"rev-vdW-DF2_zero_point_change_to_the_top_eV": 0.0, "rev-vdW-DF2_prefactor_over_the_top_at_300_°C_per_s": "5.3e+12", "log10_rate_constant_per_s": {"rev-vdW-DF2": [-5.8, -2.6, -0.3], "r²SCAN+rVV10": [-7.2, -3.7, -1.3], "optB88-vdW": [-5.0, -1.9, 0.3], "RPBE": [-4.4, -1.4, 0.7], "range": [2.8, 2.3, 2.0], "range_without_RPBE": [2.2, 1.8, 1.6]}}, "from_the_gas": {"about": "Of an ideal gas that is trapped at every collision, and then either leaves or takes this step, on 15 sites a nm².", "collisions_per_site_and_s_at_10_Pa": [6000.0, 5500.0, 5100.0], "log10_chance_per_collision": {"rev-vdW-DF2": [-6.6, -6.4, -6.3], "r²SCAN+rVV10": [-8.3, -7.8, -7.5], "optB88-vdW": [-6.3, -6.2, -6.1], "RPBE": [-21.8, -19.0, -17.0], "range": [15.5, 12.8, 10.9], "range_without_RPBE": [2.0, 1.6, 1.4]}}}, "in_rev-vdW-DF2": {"apart": {"SiCl3N(CH3)2*": "no bond to the slab", "SiCl2N(CH3)2*": "N to 1 Si; Si to 1 Si and 1 Ti", "Cl*": "Cl to 1 Si and 1 Ti"}, "along_the_path": {"before": {"eV_against_the_top_on_the_structures_mesh": -0.64, "parting_Si10–Cl11_Å": 2.04, "bonded": "no bond to the slab"}, "top": {"eV_against_the_top_on_the_structures_mesh": 0.0, "parting_Si10–Cl11_Å": 2.24, "bonded": "N to 1 Si; Cl to 1 Ti"}, "after": {"eV_against_the_top_on_the_structures_mesh": -1.33, "parting_Si10–Cl11_Å": 3.82, "bonded": "N to 1 Si; Si to 1 Si; Cl to 1 Si and 1 Ti"}}, "at_the_top": {"bonds_to_the_slab_Å": {"N5–Si(s)": [2.15], "Cl11–Ti(s)": [2.6]}, "own_bonds_Å": {"C1–N5": 1.5, "N5–C6": 1.49, "N5–Si10": 1.84, "Si10–Cl11": 2.24, "Si10–Cl12": 2.09, "Si10–Cl13": 2.08}, "bader_charge_e": -0.39, "bader_charges_e": {"C1": 0.26, "N5": -1.46, "C6": 0.28, "Si10": 2.45, "Cl11": -0.69, "Cl12": -0.72, "Cl13": -0.72}, "work_function_eV": {"clean": 4.95, "with_it": 4.53}, "d_band_centre_of_the_bonded_atoms_when_clean_eV": 1.01, "largest_move_of_a_slab_atom_Å": 0.19, "wavenumbers_cm-1": "114i 38 44 64 84 99 123 157 177 194 206 213 228 262 291 314 385 413 477 517 573 862 993 1071 1092 1135 1201 1386 1411 1420 1427 1439 1446 2928 2938 2998 3010 3043 3047", "structure_Å": "C1 0.00 0.00 2.68; H2 -0.58 0.83 2.26; H3 -0.04 0.04 3.77; H4 -0.44 -0.94 2.32; N5 1.41 0.13 2.21; C6 1.96 1.43 2.70; H7 1.97 1.45 3.80; H8 1.31 2.24 2.33; H9 2.97 1.59 2.32; Si10 2.42 -1.34 2.67; Cl11 1.28 -2.91 1.55; Cl12 4.37 -0.68 3.02; Cl13 1.83 -1.87 4.59; Si(s) 1.29 0.12 0.07; Ti(s) 1.53 -2.28 -0.96"}}, "notes": ["SiCl3N(CH3)2* is taken as it lands from the gas, with no full bond from its Si to the slab. A form with one may be much lower, and may be the one in which it lands on another face.", "In RPBE the reactant lies above the free molecule at this structure, so that method's rates here mean little."], "run_times": ["a search for a fragment's poses with the learned potential PET-MAD (103 atoms): 965 s on 16 vCPUs (AMD EPYC).", "a search for a step's saddles with the learned potential PET-MAD (103 atoms): 1,961 s on 16 vCPUs (Intel Xeon).", "rev-vdW-DF2 search for a saddle and its ends in our DFT code, with the learned potential PET-MAD choosing the steps, 2 runs (103 atoms): 461 to 808 s each on 16 vCPUs (AMD EPYC).", "rev-vdW-DF2 relaxation of a slab in our DFT code (90 atoms): 52 s on 16 vCPUs (Intel Xeon).", "rev-vdW-DF2 single point on a slab in our DFT code, with a search for lower electronic states, 3 runs (90 to 103 atoms): 22 to 685 s each on 16 vCPUs (AMD EPYC, Intel Xeon).", "r²SCAN+rVV10 single point on a slab in our DFT code, with a search for lower electronic states, 2 runs (90 to 103 atoms): 124 to 178 s each on 16 vCPUs (AMD EPYC).", "optB88-vdW single point on a slab in our DFT code, with a search for lower electronic states, 2 runs (90 to 103 atoms): 66 to 68 s each on 16 vCPUs (AMD EPYC, Intel Xeon).", "RPBE single point on a slab in our DFT code, with a search for lower electronic states, 2 runs (90 to 103 atoms): 38 to 124 s each on 16 vCPUs (AMD EPYC, Intel Xeon).", "searches for saddles and their ends with a learned potential, and not DFT (103 atoms): 37 s on one shared H100.", "rev-vdW-DF2 force constants of an adsorbate by finite differences in our DFT code, 3 runs (103 atoms): 376 to 564 s each on 16 vCPUs (AMD EPYC)."]}